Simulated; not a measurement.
{"material": "amorphous SiO₂/largely crystalline HfO₂ with an oxide layer of 75% Mo and 25% Sc", "family": "dipole layers between amorphous silica and largely crystalline hafnia", "design": {"dopant": "Sc", "codopant": "Mo", "share": 75}, "added_cations_1e14_per_cm2": {"Mo": 5.44, "Sc": 1.81}, "method": "Learned potentials made this structure. NEP89 quenched the two films, and PET-MAD relaxed them, and then, with every mass set to 25 u, melted the middle of the stack at 5000 K, held it at 3200 K for 4.5 ps, cooled it to 1400 K in 9 ps and then to 100 K, and relaxed it. r²SCAN at 500 eV (PAW, Γ point, dipole correction) then relaxed it for up to 12 steps, towards 0.12 eV/Å. Atoms tagged 0 stayed where the potentials put them, and those tagged 2 moved as one body. The undoped stacks' and crystalline oxides' values were calculated beforehand in the DFT code, with the same PAW files. A threshold shift is the vacuum step of a blank, which is the same stack with a layer of HfO₂, less this stack's.", "check_against_measurements": "This method missed its check: for six elements, differences between mean shifts were 0.32 V off, where 0.25 was allowed and predicting no change gives 0.44. That supports a large change's direction, and not its size. The other quantities are unchecked. No measured shift was compared for Mo. Measured with Sc alone, in other stacks: −0.05 V for a whole film of its oxide, with fixed charge taken out (Adachi et al., ECS Transactions 11(4), 157, 2007).", "limits": "There is no silicon channel, gate metal or fixed charge, and the layer was put at the interface by hand. The potentials have no explicit long-range electrostatics. PET-MAD's energies favour large dipoles more than r²SCAN's do, so it probably exaggerates differences between layers. The slab's free faces can set its gap. The melt's height is fixed by an assumed volume for each oxide, which the added thickness mostly repeats.", "note": "This is one small glass. Its step scatters from glass to glass by 0.6 to 1.2 V, depending on the layer, so only the mean of many is a prediction. A state's shares are as the DFT code divides it among the atoms, and another division would give other shares.", "zero_of_the_shifts": "The blank only adds HfO₂ to HfO₂, which should shift nothing, yet its vacuum step lies 0.26 ± 0.05 V from that of the stack with no layer, for an unknown cause. So the zero of these shifts is unsure by about that much, and those from the blank were mostly more negative than the measured ones. This layer's mean shift is negative from the blank and positive from the stack with no layer, so the calculation doesn't show which way it moves a threshold.", "threshold_shift_of_all_cells_V": {"mean": -0.142, "standard_error": 0.07, "cells": 127, "mean_from_the_stack_with_no_layer": 0.121}, "r2SCAN": {"vacuum_step_hafnia_less_silica_eV": -0.551, "slab_gap_eV": 1.712, "highest_filled_state_shares": {"O": 0.95, "Si": 0.0, "Hf": 0.05, "Mo": 0.0, "Sc": 0.0}, "lowest_empty_state_shares": {"O": 0.38, "Si": 0.01, "Hf": 0.0, "Mo": 0.58, "Sc": 0.02}, "threshold_shift_V": -1.835, "largest_force_left_eV_per_angstrom": 0.068, "dopants": {"Mo": {"effective_coordination_number": 4.03, "oxygen_bond_angstrom": 1.791, "share_of_its_oxygens_on_Si": 0.16, "share_of_its_oxygens_on_Hf": 0.52}, "Sc": {"effective_coordination_number": 4.58, "oxygen_bond_angstrom": 2.064, "share_of_its_oxygens_on_Si": 0.22, "share_of_its_oxygens_on_Hf": 0.44}}, "Si_O_Si_bridges": 44, "oxygens_on_one_Si": 8, "O_O_bonds": 0}, "structure_from_the_learned_potentials": {"cell_angstrom": [10.5, 10.5, 30.0], "elements": "O Si Si Si O O O Si O O O Si Si O Si O Si Si Si O Si O O Si O O O Si Si O O O O O Si O O Si O O Si O O O O Si O O Si O O O O Si O Si O O O Si Si O O Si O O O O O O O O Hf O O Hf O O O O Hf O O Hf Hf O Hf O O O Hf O Hf O O O O O Hf O Hf O O O Hf O O Hf O O Hf Hf O O Hf O O O O Hf Hf O O O O Hf O Hf O O Hf O O O Hf O O O Hf O Hf O O Hf Mo O Mo O O O O Sc O O O Mo O O O Mo O O O Sc O O O O O Mo Mo O O", "tags": "11100011111001000110111001011001110001011000001100101011000001110010000121212211121221122211111221212111221211112122221122111122221211222222112111111111111111111111111111111", "positions_angstrom": [[7.406, 5.108, 14.245], [1.777, 4.268, 13.498], [6.435, 7.261, 9.058], [1.159, 3.825, 5.867], [6.919, 7.622, 5.883], [6.469, 1.469, 6.104], [10.235, 4.275, 9.886], [9.863, 4.181, 11.469], [9.441, 0.203, 12.722], [4.467, 9.025, 17.804], [5.579, 8.4, 9.835], [8.874, 3.632, 6.192], [10.361, 4.846, 8.368], [5.557, 9.318, 13.151], [3.841, 4.795, 5.671], [1.033, 4.197, 7.454], [7.846, 0.888, 6.782], [6.976, 1.384, 9.649], [4.749, 9.798, 9.75], [4.77, 3.497, 5.272], [6.089, 4.355, 10.261], [9.982, 0.884, 10.063], [2.552, 10.277, 13.252], [8.081, 8.376, 6.767], [1.217, 0.791, 8.104], [8.689, 5.201, 11.894], [1.856, 8.238, 7.285], [2.672, 0.091, 11.655], [0.57, 10.442, 9.341], [8.982, 2.022, 6.486], [10.392, 9.069, 8.736], [4.529, 4.096, 9.738], [8.072, 8.731, 14.012], [6.169, 4.477, 11.896], [2.26, 1.358, 7.001], [3.602, 4.779, 7.27], [3.718, 9.927, 8.494], [9.164, 1.148, 11.42], [2.317, 4.683, 5.079], [6.976, 3.025, 9.846], [7.268, 5.43, 12.633], [7.567, 8.204, 8.326], [1.594, 2.268, 5.852], [10.159, 4.002, 5.241], [4.715, 6.122, 5.349], [6.066, 3.047, 6.155], [0.615, 4.536, 12.43], [5.522, 0.715, 9.609], [0.318, 7.854, 7.76], [0.245, 6.421, 8.534], [1.531, 10.103, 10.608], [8.157, 9.908, 6.225], [4.68, 1.976, 13.488], [4.162, 3.597, 8.212], [9.421, 2.677, 11.859], [6.562, 8.148, 13.661], [7.372, 3.883, 5.631], [3.384, 2.216, 7.813], [7.768, 0.681, 8.367], [3.17, 9.232, 7.118], [5.41, 7.195, 6.359], [3.208, 4.185, 12.694], [6.734, 5.85, 9.859], [3.356, 2.561, 12.861], [5.585, 6.609, 7.874], [2.811, 0.039, 6.225], [2.838, 1.726, 11.566], [9.612, 7.793, 6.639], [8.996, 4.578, 7.515], [4.389, 8.449, 6.427], [5.712, 3.369, 7.727], [3.965, 9.816, 11.136], [4.255, 10.467, 24.493], [5.297, 1.489, 17.486], [5.727, 10.468, 23.108], [3.057, 10.241, 20.851], [2.962, 8.724, 24.865], [8.247, 6.966, 22.913], [2.064, 1.416, 16.703], [6.354, 5.391, 17.092], [3.652, 0.382, 17.712], [8.25, 3.467, 22.915], [9.538, 8.707, 20.785], [4.255, 3.467, 24.495], [6.839, 5.22, 23.399], [4.693, 0.307, 19.697], [5.83, 8.93, 19.48], [5.722, 6.968, 23.106], [0.156, 1.717, 24.916], [0.155, 8.718, 24.918], [6.25, 1.834, 19.443], [1.791, 8.72, 21.297], [2.892, 3.627, 20.675], [9.9, 2.659, 18.03], [0.636, 3.609, 19.96], [3.001, 10.468, 22.907], [5.403, 8.716, 24.921], [6.964, 8.661, 21.219], [9.507, 3.467, 24.496], [3.759, 5.275, 17.561], [1.588, 5.222, 23.394], [2.154, 1.67, 21.149], [1.443, 8.958, 15.224], [2.631, 2.761, 18.777], [1.592, 1.719, 23.392], [0.471, 6.97, 23.103], [5.673, 7.704, 14.943], [6.842, 1.717, 23.401], [10.079, 0.668, 15.183], [10.001, 1.222, 20.665], [2.833, 6.985, 20.854], [4.082, 8.922, 14.422], [5.727, 3.468, 23.108], [6.835, 6.983, 12.572], [1.591, 8.72, 23.391], [0.476, 10.469, 23.102], [0.153, 5.219, 24.918], [5.4, 5.219, 24.921], [5.346, 6.963, 18.77], [5.857, 4.956, 19.532], [9.505, 6.968, 24.495], [8.253, 10.461, 22.915], [1.767, 5.309, 21.316], [1.049, 4.912, 17.644], [6.912, 5.62, 21.027], [8.548, 10.479, 20.868], [2.999, 3.47, 22.911], [9.51, 10.465, 24.495], [8.213, 5.22, 24.869], [8.216, 1.72, 24.87], [0.748, 1.518, 19.223], [2.959, 5.224, 24.865], [7.045, 1.458, 21.247], [0.057, 7.262, 13.58], [6.84, 8.718, 23.399], [2.995, 6.977, 22.909], [0.474, 3.47, 23.103], [2.963, 1.72, 24.864], [4.252, 6.969, 24.494], [5.403, 1.717, 24.921], [8.403, 7.139, 20.731], [4.883, 3.159, 20.185], [8.213, 8.717, 24.871], [5.328, 1.867, 15.412], [8.628, 10.453, 14.421], [3.306, 7.485, 15.983], [1.466, 7.305, 14.489], [9.034, 4.834, 16.766], [1.932, 2.609, 13.933], [8.08, 9.882, 16.327], [4.117, 3.284, 15.76], [1.606, 0.625, 14.96], [4.038, 5.413, 20.403], [4.276, 8.512, 20.742], [2.13, 10.479, 19.063], [8.875, 9.122, 17.758], [9.982, 10.346, 18.396], [9.358, 5.698, 19.524], [7.637, 0.856, 11.026], [3.797, 7.034, 17.662], [7.748, 7.969, 18.809], [7.112, 3.514, 18.898], [7.316, 10.455, 19.134], [2.606, 3.552, 16.945], [7.276, 0.994, 14.353], [2.451, 7.311, 18.767], [2.798, 7.548, 13.358], [9.886, 7.958, 17.055], [1.689, 5.291, 14.759], [10.206, 4.354, 18.617], [7.468, 4.615, 16.048], [7.067, 2.907, 15.941], [4.048, 0.104, 15.572]]}, "structure_after_r2SCAN": {"cell_angstrom": [10.5, 10.5, 30.0], "elements": "O Si Si Si O O O Si O O O Si Si O Si O Si Si Si O Si O O Si O O O Si Si O O O O O Si O O Si O O Si O O O O Si O O Si O O O O Si O Si O O O Si Si O O Si O O O O O O O O Hf O O Hf O O O O Hf O O Hf Hf O Hf O O O Hf O Hf O O O O O Hf O Hf O O O Hf O O Hf O O Hf Hf O O Hf O O O O Hf Hf O O O O Hf O Hf O O Hf O O O Hf O O O Hf O Hf O O Hf Mo O Mo O O O O Sc O O O Mo O O O Mo O O O Sc O O O O O Mo Mo O O", "tags": "11100011111001000110111001011001110001011000001100101011000001110010000121212211121221122211111221212111221211112122221122111122221211222222112111111111111111111111111111111", "positions_angstrom": [[7.525, 5.121, 14.151], [1.854, 4.242, 13.422], [6.444, 7.248, 9.056], [1.159, 3.825, 5.867], [6.919, 7.622, 5.883], [6.469, 1.469, 6.104], [10.288, 4.233, 9.862], [9.91, 4.16, 11.44], [9.542, 0.17, 12.65], [4.536, 8.93, 17.591], [5.586, 8.384, 9.827], [8.874, 3.632, 6.192], [10.361, 4.846, 8.368], [5.57, 9.267, 13.012], [3.841, 4.795, 5.671], [1.033, 4.197, 7.454], [7.846, 0.888, 6.782], [6.986, 1.365, 9.658], [4.758, 9.78, 9.739], [4.77, 3.497, 5.272], [6.107, 4.334, 10.239], [9.992, 0.922, 10.024], [2.543, 10.262, 13.173], [8.081, 8.376, 6.767], [1.217, 0.791, 8.104], [8.741, 5.206, 11.795], [1.856, 8.238, 7.285], [2.651, 0.07, 11.586], [0.555, 10.444, 9.323], [8.982, 2.022, 6.486], [10.392, 9.069, 8.736], [4.539, 4.082, 9.738], [8.116, 8.709, 13.833], [6.222, 4.442, 11.869], [2.26, 1.358, 7.001], [3.602, 4.779, 7.27], [3.718, 9.927, 8.494], [9.194, 1.143, 11.402], [2.317, 4.683, 5.079], [6.987, 3.003, 9.825], [7.331, 5.422, 12.551], [7.567, 8.204, 8.326], [1.594, 2.268, 5.852], [10.159, 4.002, 5.241], [4.715, 6.122, 5.349], [6.066, 3.047, 6.155], [0.659, 4.524, 12.393], [5.533, 0.693, 9.624], [0.318, 7.854, 7.76], [0.245, 6.421, 8.534], [1.501, 10.056, 10.576], [8.157, 9.908, 6.225], [4.719, 1.904, 13.309], [4.162, 3.597, 8.212], [9.444, 2.671, 11.857], [6.601, 8.129, 13.536], [7.372, 3.883, 5.631], [3.384, 2.216, 7.813], [7.768, 0.681, 8.367], [3.17, 9.232, 7.118], [5.41, 7.195, 6.359], [3.257, 4.148, 12.576], [6.75, 5.825, 9.827], [3.385, 2.521, 12.741], [5.585, 6.609, 7.874], [2.811, 0.039, 6.225], [2.816, 1.698, 11.455], [9.612, 7.793, 6.639], [8.996, 4.578, 7.515], [4.389, 8.449, 6.427], [5.712, 3.369, 7.727], [3.939, 9.773, 11.098], [4.322, 10.38, 24.276], [5.388, 1.404, 17.282], [5.794, 10.381, 22.891], [3.124, 10.152, 20.647], [3.029, 8.638, 24.648], [8.314, 6.879, 22.697], [2.149, 1.373, 16.547], [6.469, 5.368, 16.944], [3.732, 0.31, 17.53], [8.318, 3.38, 22.698], [9.608, 8.626, 20.547], [4.322, 3.38, 24.279], [6.906, 5.133, 23.183], [4.769, 0.227, 19.486], [5.907, 8.856, 19.292], [5.789, 6.882, 22.889], [0.223, 1.63, 24.699], [0.222, 8.632, 24.702], [6.337, 1.765, 19.227], [1.868, 8.632, 21.076], [2.988, 3.545, 20.486], [10.019, 2.58, 17.814], [0.722, 3.515, 19.776], [3.069, 10.381, 22.691], [5.47, 8.629, 24.704], [7.043, 8.582, 21.006], [9.574, 3.38, 24.28], [3.915, 5.184, 17.438], [1.656, 5.135, 23.177], [2.224, 1.582, 20.936], [1.537, 8.943, 15.177], [2.738, 2.69, 18.587], [1.659, 1.632, 23.176], [0.538, 6.884, 22.886], [5.737, 7.696, 14.836], [6.909, 1.63, 23.184], [10.092, 0.637, 15.106], [10.075, 1.125, 20.445], [2.912, 6.895, 20.654], [4.105, 8.872, 14.292], [5.794, 3.382, 22.892], [6.858, 6.956, 12.451], [1.658, 8.633, 23.175], [0.543, 10.382, 22.886], [0.22, 5.132, 24.702], [5.467, 5.132, 24.705], [5.438, 6.91, 18.6], [5.917, 4.878, 19.292], [9.572, 6.881, 24.279], [8.32, 10.374, 22.699], [1.839, 5.23, 21.092], [1.176, 4.854, 17.492], [6.987, 5.546, 20.773], [8.613, 10.393, 20.663], [3.067, 3.383, 22.695], [9.577, 10.378, 24.278], [8.28, 5.133, 24.653], [8.283, 1.633, 24.654], [0.83, 1.446, 19.023], [3.027, 5.137, 24.648], [7.118, 1.376, 21.024], [0.038, 7.158, 13.695], [6.907, 8.631, 23.182], [3.062, 6.89, 22.693], [0.541, 3.383, 22.887], [3.03, 1.634, 24.648], [4.319, 6.883, 24.277], [5.47, 1.63, 24.705], [8.493, 7.044, 20.535], [4.973, 3.081, 19.964], [8.28, 8.63, 24.655], [5.412, 1.808, 15.23], [8.651, 10.415, 14.334], [3.357, 7.368, 15.797], [1.516, 7.262, 14.48], [9.167, 4.763, 16.604], [1.992, 2.584, 13.833], [8.114, 9.785, 16.152], [4.224, 3.233, 15.584], [1.605, 0.574, 14.857], [4.13, 5.33, 20.229], [4.348, 8.439, 20.533], [2.205, 10.399, 18.853], [8.959, 9.018, 17.574], [10.063, 10.258, 18.164], [9.477, 5.627, 19.326], [7.662, 0.846, 11.027], [3.902, 6.956, 17.482], [7.833, 7.871, 18.595], [7.196, 3.441, 18.655], [7.403, 10.368, 18.914], [2.711, 3.504, 16.774], [7.3, 0.95, 14.171], [2.54, 7.218, 18.555], [2.732, 7.546, 13.235], [9.965, 7.867, 16.835], [1.808, 5.241, 14.694], [10.316, 4.273, 18.43], [7.582, 4.561, 15.922], [7.142, 2.868, 15.768], [4.116, 0.053, 15.405]]}, "run_times": ["melt and quench of 2 cells with the learned potential PET-MAD, 64 runs (173 atoms): 3,276 to 6,754 s each on 4 vCPUs (AMD EPYC).", "r²SCAN relaxation, 128 runs (173 atoms): 110 to 1,056 s each on 16 vCPUs (AMD EPYC, Intel Xeon).", "HSE06 single point, 4 runs (173 atoms): 512 to 878 s each on 16 vCPUs (AMD EPYC, Intel Xeon)."]}